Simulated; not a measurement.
{"formula": "Ti2CuZn", "space_group": "P4/mmm", "property": "a calculation that gave no result", "of": {"calculation": "magnetocrystalline anisotropy", "settings": {"functional": "r2SCAN", "self-consistent": false}}, "method": {"name": "magnetocrystalline anisotropy, for the crystal as relaxed in r²SCAN", "program": "dft"}, "notes": ["The remaining notes are on the crystal's structure and ground state.", "r²SCAN can give a metal moments that are too large, or that the real one lacks, and can choose the wrong order."], "structure": {"cell": {"a": 3.956, "c": 3.781}, "sites": [["Ti", "2e", 0, 0.5, 0.5], ["Cu", "1a", 0, 0, 0], ["Zn", "1c", 0.5, 0.5, 0]], "relaxed_in": "r²SCAN", "starting_structure": "a calculated one from the Alexandria database"}, "ground_state": {"method": "r²SCAN", "program": "dft", "energy_above_hull_meV_per_atom": 41, "magnetic_order": "ferromagnetic"}, "notes_on_the_results": {"notes": ["The anisotropy is not settled, since the spins' response to spin–orbit coupling could not be solved."]}, "run_times": {"this_calculation": ["r²SCAN single point with force-theorem magnetic anisotropy, stopped by an error (4 atoms, 686 k-points, spin-polarised): 16 s on 16 vCPUs (AMD EPYC)."]}}